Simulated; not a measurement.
{"material": "GaS on BiTeBr", "family": "stacked monolayers of unlike semiconductors", "design": {"first": "BiTeBr", "second": "GaS"}, "what": "The band offsets of one monolayer on another. The barrier for an electron is the second sheet's conduction edge less the first's, and for a hole the first's valence edge less the second's. Where a sheet's two faces are of different elements, the one named last faces the other sheet. A polar sheet's free structure may be given either way up. No sheet's stability was tested. Structures are Cartesian, in Å.", "method": "The programs are VASP 6.6.1 (our patched build r9) and our DFT code, both without spin polarisation. Each free sheet is relaxed in r²SCAN+rVV10 in VASP, within its structure type, after a rough relaxation in PBEsol. Its band edges against the vacuum are from HSE06 in VASP, plus a shift by spin–orbit coupling. Its r²SCAN edges, which are given for comparison, are also VASP's, without the coupling. For BiTeBr, the spin–orbit shift is the difference between HSE06's bands with and without the coupling, in our DFT code. That sheet's bands are then interpolated onto a finer k-mesh, with the help of r²SCAN's bands with the coupling, also from our DFT code. The rise in the vacuum level across BiTeBr is from HSE06 in VASP, plus what the coupling adds to it in our DFT code's HSE06. For GaS, the spin–orbit shift is from r²SCAN in VASP. A slightly strained common cell gives the spacing, the binding and the dipole that joining makes, which is added to the offsets. The stack is relaxed in r²SCAN+rVV10 in VASP, with no dipole correction. Its binding and dipole are from single points in r²SCAN+rVV10 in our DFT code, with a dipole correction and without spin–orbit coupling. The common cell stands for a twisted or incommensurate stack, on which the spacing and binding depend. The sheets' mixing of states and screening of each other are left out, as are excitons, and an alloy is one ordered cell. The check against measurements used only VASP, with spin–orbit shifts from r²SCAN, so the steps in our DFT code are untested against measurement.", "check_against_measurements": {"summary": "No barrier for electrons was scored against a measurement in this family. Five between dichalcogenides of Mo, W or Pt were missed by 0.07 eV on average (Baranowski 2017, Li 2021, Catanzaro 2023, Zhao 2024, Zhang 2025). The one that was found for another sheet, from MoS₂ into BN, is converted from two measurements for holes that disagree (Xing 2020, Huberich 2026), and the calculation is 1.3 eV under their mean. The barrier for holes failed its check, mostly through doubtful measurements that it missed by up to 2.8 eV, as from WSe₂ into SnS₂ (Zribi 2019). It was 0.4 to 0.5 eV too small into BN from three dichalcogenides (Ulstrup 2019, Sushko 2020, Magorrian 2022), and 0.4 too large from MoSe₂ into PbI₂ (Xiao 2020). From WS₂ into GaS it is 0.97 eV, against 0.58 for stoichiometric GaS and 0.92 for a sulphur-poor film (Lu 2021). The least change below is a guess from those misses. No binding energy was checked.", "properties": {"barrier for electrons": {"bar": "unchecked", "least_change_taken_as_resolved": "0.6 eV"}}, "failed": {"barrier for holes": "an error in a change of 1.12 eV, against a bar of 0.35 and 1.07 for predicting no change, mostly through three doubtful measurements among nine"}}, "caution": "Some of these results are doubtful; see the notes after them.", "first": {"name": "BiTeBr", "formula": "BiTeBr", "structure_type": "octahedra, like CdI₂", "edges_against_the_facing_vacuum_eV": {"r2SCAN": {"valence": -6.791, "conduction": -4.794}, "HSE06": {"valence": -7.059, "conduction": -4.787}, "HSE06_with_spin_orbit_shift": {"valence": -6.918, "conduction": -5.692}}, "edges_in_this_cell's_zone": ["0.24 Å⁻¹ from Γ", "Γ"], "gap_eV": 1.226, "least_direct_gap_eV": 1.325, "vacuum_rise_from_far_to_facing_side_eV": 1.069, "before_relaxing": {"symbols": ["Br", "Bi", "Te"], "cell": [[4.0326, 0.0, 0.0], [-2.0163, 3.492334, 0.0], [0.0, 0.0, 17.483081]], "positions": [[0.0, 2.328223, 7.0], [0.0, 0.0, 8.591157], [2.0163, 1.164111, 10.483081]]}, "relaxed": {"symbols": ["Br", "Bi", "Te"], "cell": [[4.280194, 0.0, 0.0], [-2.140097, 3.706757, 0.0], [0.0, 0.0, 17.579722]], "positions": [[-0.0, 2.471171, 7.0], [-0.0, 0.0, 8.828595], [2.140097, 1.235586, 10.579722]]}}, "second": {"name": "GaS", "formula": "GaS", "structure_type": "like GaSe, with pairs of bonded cations", "edges_against_the_facing_vacuum_eV": {"r2SCAN": {"valence": -6.477, "conduction": -3.628}, "HSE06": {"valence": -6.811, "conduction": -3.51}, "HSE06_with_spin_orbit_shift": {"valence": -6.807, "conduction": -3.509}}, "edges_in_this_cell's_zone": ["0.34 Å⁻¹ from Γ", "M"], "gap_eV": 3.297, "least_direct_gap_eV": 3.82, "vacuum_rise_from_far_to_facing_side_eV": 0.0, "before_relaxing": {"symbols": ["S", "Ga", "Ga", "S"], "cell": [[3.4958, 0.0, 0.0], [-1.7479, 3.027452, 0.0], [0.0, 0.0, 18.517846]], "positions": [[0.0, 2.018301, 7.0], [0.0, 0.0, 8.038923], [0.0, 0.0, 10.478923], [0.0, 2.018301, 11.517846]]}, "relaxed": {"symbols": ["S", "Ga", "Ga", "S"], "cell": [[3.574396, 0.0, 0.0], [-1.787198, 3.095518, 0.0], [0.0, 0.0, 18.595889]], "positions": [[-0.0, 2.063679, 7.0], [-0.0, 0.0, 8.078039], [-0.0, 0.0, 10.51785], [-0.0, 2.063679, 11.595889]]}}, "alignment": "type II, with electrons in BiTeBr and holes in GaS, 1.13 eV apart", "barriers_from_first_into_second_eV": {"electron": 2.164, "hole": -0.092}, "stack": {"principal_strains": [[-0.0177, -0.0177], [0.0187, 0.0187]], "spacing_A": 3.452, "rigid_binding_meV_per_A2": 10.36, "rise_of_second_sheet_by_the_dipole_eV": -0.02, "before_relaxing": {"symbols": ["Br", "Bi", "Te", "Br", "Bi", "Te", "Br", "Bi", "Te", "S", "Ga", "Ga", "S", "S", "Ga", "Ga", "S", "S", "Ga", "Ga", "S", "S", "Ga", "Ga", "S"], "cell": [[7.282356, 0.0, 0.0], [3.641178, 6.306705, 0.0], [0.0, 0.0, 25.550611]], "positions": [[2.427452, 0.0, 10.579722], [0.0, 0.0, 8.751127], [4.854904, 4.20447, 7.0], [6.06863, 2.102235, 10.579722], [3.641178, 2.102235, 8.751127], [4.854904, 0.0, 7.0], [2.427452, 4.20447, 10.579722], [7.282356, 4.20447, 8.751127], [1.213726, 2.102235, 7.0], [3.951178, 2.272235, 18.550611], [2.130589, 3.323353, 17.472572], [2.130589, 3.323353, 15.032761], [3.951178, 2.272235, 13.954722], [7.592356, 2.272235, 18.550611], [5.771767, 3.323353, 17.472572], [5.771767, 3.323353, 15.032761], [7.592356, 2.272235, 13.954722], [5.771767, 5.425587, 18.550611], [0.31, 0.17, 17.472572], [0.31, 0.17, 15.032761], [5.771767, 5.425587, 13.954722], [9.412945, 5.425587, 18.550611], [3.951178, 0.17, 17.472572], [3.951178, 0.17, 15.032761], [9.412945, 5.425587, 13.954722]]}, "relaxed": {"symbols": ["Br", "Bi", "Te", "Br", "Bi", "Te", "Br", "Bi", "Te", "S", "Ga", "Ga", "S", "S", "Ga", "Ga", "S", "S", "Ga", "Ga", "S", "S", "Ga", "Ga", "S"], "cell": [[7.282356, 0.0, 0.0], [3.641178, 6.306705, 0.0], [0.0, 0.0, 25.6451]], "positions": [[2.431025, 0.013126, 10.64797], [-0.00085, 0.002855, 8.784742], [4.854968, 4.208488, 7.0], [6.061543, 2.103733, 10.6602], [3.639881, 2.104207, 8.791661], [4.854922, 0.000395, 7.000123], [2.428951, 4.196453, 10.655469], [7.281904, 4.205905, 8.784632], [1.211278, 2.104146, 7.000264], [3.950831, 2.272417, 18.6451], [2.132144, 3.322198, 17.596323], [2.133368, 3.320959, 15.15087], [3.948961, 2.270648, 14.097195], [7.593155, 2.272661, 18.644639], [5.77268, 3.319748, 17.596768], [5.772642, 3.315757, 15.152126], [7.597839, 2.272735, 14.103245], [5.771665, 5.424707, 18.6433], [0.310833, 0.169062, 17.597059], [0.310469, 0.169723, 15.153899], [5.769163, 5.417822, 14.116019], [9.412565, 5.42594, 18.643835], [3.951565, 0.169338, 17.5968], [3.951686, 0.170131, 15.15278], [9.410973, 5.431661, 14.108721]]}}, "notes_on_the_results": {"warnings": ["One barrier is too near zero for this method to settle the type of alignment."]}, "run_times": ["HSE06 bands of a free sheet in our DFT code, on 12×12 k-points (3 atoms): 24 s on 16 vCPUs (Intel Xeon).", "HSE06 bands of a free sheet with spin–orbit coupling in our DFT code, on 12×12 k-points (3 atoms): 322 s on 16 vCPUs (AMD EPYC).", "r²SCAN bands of a free sheet with spin–orbit coupling in our DFT code, on 24×24 k-points (3 atoms): 55 s on 16 vCPUs (Intel Xeon).", "single point in r²SCAN+rVV10, in our DFT code, 3 runs (9 to 25 atoms): 8 to 23 s each on 8 vCPUs (AMD EPYC, Intel Xeon)."]}